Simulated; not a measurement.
{"formula": "Li2Cr3PaN6", "space_group": "C2/m", "property": "relaxed structure and formation energy", "method": {"name": "r²SCAN", "program": "dft", "known_error": "On compounds of Pa to Cm in our tests, with or without rVV10, it missed over 50 measured formation enthalpies by 0.07 to 0.08 eV per atom and 147 volumes by 2.2% on average. Its competing phases and elements may have used any of our builds. Put on one zero, their energies agreed within 0.13 meV per atom in nine of ten, but about one magnetic run in fifty ended in another state."}, "notes": ["A learned potential took the relaxation's first steps, and DFT finished it. No distortion of lower symmetry was looked for, except any that an order of spins or orbitals brings, so the crystal may be unstable against one.", "The values with spin–orbit coupling rest on a further run, with no atom moved and the spins started along c. All the others leave it out. With Pa to Cm we haven't tested the coupling's effect on the formation energy against measurement, and it can differ much between functionals and between programs.", "The hull is built from a list of measured and predicted phases of these elements, in the same method. Most of those were relaxed by a learned potential and then loosely by DFT, which in a few left the potential's cell as it was.", "In our tests the cohesive energies of 22 transition metals missed by 0.4 eV per atom on average, and a compound carries its elements' errors in proportion.", "In our tests the cohesive energies of Th to Cm missed by up to 1 eV per atom.", "The states at the Fermi level are averaged over about 0.1 eV.", "A label such as Cr1 counts that element's sites, in the structure's order.", "Our list of phases has no other structure of this formula, so none was compared.", "Few compounds of Pa have been made, so a missing competing phase is likelier than usual.", "Protactinium has no stable isotope, so this crystal is radioactive.", "r²SCAN can give a metal moments that are too large, or that the real one lacks, and can choose the wrong order."], "caution": "Some of these results are doubtful; see the notes after them.", "structure": {"cell": {"a": 5.148, "b": 8.865, "c": 5.385, "beta": 106.97}, "sites": [["Li", "4g", 0, 0.1625, 0], ["Cr", "2c", 0, 0, 0.5], ["Cr", "4h", 0, 0.3188, 0.5], ["Pa", "2b", 0, 0.5, 0], ["N", "4i", 0.2653, 0, 0.2825], ["N", "8j", 0.2332, 0.1655, 0.7178]], "relaxed_in": "r²SCAN", "before_relaxation": {"source": "a calculated one from the Alexandria database", "space_group": "C2/m", "cell": {"a": 5.073, "b": 8.843, "c": 5.379, "beta": 106.28}, "sites": [["Li", "4g", 0, 0.1634, 0], ["Cr", "2c", 0, 0, 0.5], ["Cr", "4h", 0, 0.3081, 0.5], ["Pa", "2b", 0, 0.5, 0], ["N", "4i", 0.2684, 0, 0.2874], ["N", "8j", 0.2298, 0.1696, 0.7233]]}}, "values": {"formation_energy_eV_per_atom": -0.998, "energy_above_hull_meV_per_atom": 66, "cohesive_energy_eV_per_atom": 5.06, "band_gap_eV": 0.0, "states_at_fermi_level_per_eV_per_atom": 0.21, "unenhanced_sommerfeld_coefficient_mJ_per_K2_per_mol_of_atoms": 0.5, "density_g_per_cm3": 6.85, "volume_Å3_per_atom": 9.79, "magnetic_order": "ferrimagnetic", "kind_of_order_is_decided_in_this_method": false, "net_moment_μB_per_formula_unit": 1.04, "formation_energy_with_spin_orbit_eV_per_atom": -1.008, "band_gap_with_spin_orbit_eV": 0.0, "states_at_fermi_level_with_spin_orbit_per_eV_per_atom": 0.22, "dimensions_of_bonding": 3, "is_polar": false, "nearest_neighbours_Å": {"Cr–N": 1.96, "Li–N": 2.19, "Pa–N": 2.2}, "neighbours": {"Li": "6 N (2 at 2.19, 2 at 2.25 and 2 at 2.30 Å) [LiN₆ octahedron, angles 81 to 100°]", "Cr1": "6 N at 2.04 Å, 6 Cr (2 at 2.83 and 4 at 3.03 Å), 4 Li at 3.05 Å and 2 Pa at 3.14 Å [CrN₆ octahedron]", "Cr2": "6 N (2 at 1.96, 2 at 2.05 and 2 at 2.14 Å), 5 Cr (1 at 2.83, 2 at 2.85 and 2 at 3.03 Å), 4 Li (2 at 3.03 and 2 at 3.14 Å) and 2 Pa at 3.14 Å [CrN₆ octahedron, angles 83 to 96°]", "Pa": "6 N (2 at 2.20 and 4 at 2.26 Å), 6 Li (4 at 2.95 and 2 at 2.99 Å) and 6 Cr at 3.14 Å [PaN₆ octahedron, angles 81 to 99°]", "N1": "3 Cr (1 at 2.04 and 2 at 2.14 Å), 1 Pa at 2.20 Å and 2 Li at 2.25 Å", "N2": "3 Cr (1 at 1.96, 1 at 2.04 and 1 at 2.05 Å), 2 Li at 2.19 and 2.30 Å and 1 Pa at 2.26 Å"}, "shortest_distances_of_other_pairs_Å": {"Li–Li": 2.88}, "lowest_mixture_of_other_formulas": [{"formula": "CrN", "space_group": "Fm-3m", "share_of_atoms": 0.472, "formation_energy_eV_per_atom": -0.862, "structure_is_from": "the Materials Project"}, {"formula": "LiPaN2", "space_group": "I4_1/amd", "share_of_atoms": 0.333, "formation_energy_eV_per_atom": -1.607, "structure_is_by_analogy": true}, {"formula": "Li6CrN4", "space_group": "P4_2/nmc", "share_of_atoms": 0.153, "formation_energy_eV_per_atom": -0.79, "structure_is_from": "the Materials Project"}, {"formula": "N2", "space_group": "Pa-3", "share_of_atoms": 0.042, "formation_energy_eV_per_atom": -0.016, "structure_is_from": "the Materials Project"}], "energy_above_that_mixture_meV_per_atom": 66}, "notes_on_the_results": {"notes": ["Through its 6 N, Li shares edges with 3 Li, 6 Cr and 3 Pa, and corners with 6 Cr. Through its 6 N, each Cr shares edges with 4 Li, 6 Cr and 2 Pa, and corners with 4 Li and 2 Pa. Through its 6 N, Pa shares edges with 6 Li and 6 Cr, and corners with 6 Cr.", "The formation energy is relative to bcc Li, antiferromagnetic bcc Cr, tetragonal Pa and N₂ molecules.", "The magnetic order is undecided, since most of the net moment is that of Cr spins, alone or in chains or layers, on which the other spins' couplings largely cancel, and no order was obtained that differs only in that these alternate.", "In its magnetic order, a distortion shifts atoms by up to 0.05 Å, which is averaged out in the structure that is given. Before that averaging, half of Cr2 has 6 N (2 at 1.90, 2 at 2.03 and 2 at 2.17 Å) and half has 6 N (2 at 2.02, 2 at 2.08 and 2 at 2.12 Å).", "It has no gap, as the valence and conduction bands overlap, by at least 0.25 eV. DFT can miss strong correlation in the 5f bands of protactinium, so the real states at the Fermi level may be quite different.", "With spin–orbit coupling it has no gap, as the valence and conduction bands, of both spins together, overlap by at least 0.26 eV. Without it there is none, as they overlap by at least 0.25 eV. The two overlaps come from different k-points, so a change in them needn't all be the coupling's.", "Without a U, r²SCAN may turn an insulating nitride with moments into a metal: in our tests HSE06 opened a gap of over 0.3 eV in 12 of 40 such metals."]}, "run_times": {"relaxation_and_ground_state": ["The learned potential PET-OMat, first guess at the structure, which DFT may not use (12 atoms): 15 s on 4 vCPUs (AMD EPYC).", "r²SCAN single point, 2 runs (12 atoms): 13 s (100 k-points, spin-polarised) and 14 s (256 k-points, light settings) on 4 vCPUs (Intel Xeon).", "r²SCAN single point, 33 runs (spin-polarised): from 7 s (12 atoms, 256 k-points, light settings) to 97 s (24 atoms, 360 k-points) on 16 vCPUs (Intel Xeon), summing to 13 min.", "r²SCAN relaxation (12 atoms, 360 k-points, spin-polarised, 12 steps): 4.0 min on 16 vCPUs (Intel Xeon).", "r²SCAN relaxation, 7 runs (spin-polarised): from 29 s (12 atoms, 7×7×7 k-mesh, 9 steps) to 76 s (24 atoms, 168 k-points, 9 steps) on 16 vCPUs (Intel Xeon), summing to 5.9 min.", "r²SCAN single point with band energies, 5 runs (12 atoms, 768 k-points, spin-polarised): from 24 s (bands at 9 k-points) to 95 s (bands at 583 k-points) on 16 vCPUs, summing to 4.1 min.", "r²SCAN single point with density of states (12 atoms, 180 k-points, 1,440-point k-mesh for the density of states, spin-polarised): 17 s on 16 vCPUs (AMD EPYC).", "r²SCAN+SOC single point with density of states (12 atoms, 180 k-points, 1,440-point k-mesh for the density of states): 1.9 min on 16 vCPUs (Intel Xeon).", "r²SCAN+SOC single point with band energies (12 atoms, 180 k-points, bands at 19 k-points): 37 s on 16 vCPUs (Intel Xeon).", "Together these used 7.9 vCPU-hours."]}}